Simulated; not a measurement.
{"material": "amorphous Y₀.₆Er₀.₄O₁.₅ on SiGe", "family": "amorphous insulators on silicon, germanium and other cubic channels", "design": {"channel": "SiGe", "host": "Y", "guest": "Er", "share": 0.4, "nitrogen": 0}, "what": "one cell of amorphous Y₀.₆Er₀.₄O₁.₅", "formula": "Er16Y24O60", "method": "Quenched from the melt with the learned potential PET-MAD, which also gave the vibrations, and relaxed with its cell in r²SCAN (our DFT code). The gap with vibrations is from one snapshot, so its difference from the gap at rest is noisy. A gap is at Γ. It passes over one filled level for every 20 anions, and up to as many empty ones that are spread over fewer than ten atoms. The optical permittivity is from r²SCAN in VASP.", "check_against_measurements": {"summary": "This method failed its check, against internal photoemission from one group on 12 channels and photoemission from seven groups on silicon. Between channels, a change in the insulator's conduction edge over the channel's valence edge was 0.68 eV off (root mean square), where 0.5 was allowed and predicting no change gives 0.70. A change of insulator was 0.69 eV off for electrons, against 0.64, and 0.87 for holes, against 0.92. Without silica, both were about twice as far off as predicting no change. Against internal photoemission, the conduction edges of insulators other than silica lay 0.5 eV too low on silicon, on average, and 0.5 eV too high on germanium. Barriers for holes were 0.7 eV too high on average, and Al₂O₃'s and HfO₂'s on silicon 0.9 to 2.3 eV too high. Nine of the alloy channels weren't compared, SiGe among them. The channel's gap, which the barrier for electrons subtracts, is unchecked, as are the density, the permittivity and the bonds.", "properties": {}}, "known_limit": "Where our DFT code holds a lanthanide's 4f shell in the core, it uses pslibrary's PAW files with an added f projector. That projector was set by agreement with VASP, so a repeat in VASP isn't wholly independent.", "caveats": ["The learned potential treated Er as Y. DFT has Er with its 4f shell in the core, so the edges leave out any 4f levels.", "By our own rule, a cell is partly crystallised if its cations' strongest Bragg peak is over half a perfect crystal's. Glassy ones have 0.15 to 0.4 of it, and some lie between.", "The hybrid's gaps of these glasses can miss those of real films by about 2 eV either way. Silica's is 9.9 eV against a measured 8.9 (Afanas'ev and Stesmans, 2000)."], "quench_ps": 13.8, "partly_crystallised": false, "density_g_cm3": 6.592, "optical_permittivity_zz": 3.853, "gap_ev": {"r2scan": 4.298, "hse06": 5.279, "dielectric_dependent_pbe0": 6.099, "dielectric_dependent_pbe0_with_vibrations": 5.571}, "cations": {"Er": {"anions_around": 6.25, "median_bond_angstrom": 2.264}, "Y": {"anions_around": 6.25, "median_bond_angstrom": 2.284}}, "largest_force_left_ev_angstrom": 0.054, "structure_from_learned_potential": {"lattice_angstrom": [[11.464, 0.0, 0.0], [0.0, 11.464, 0.0], [0.0, 0.0, 11.464]], "sites_fractional": [["Er", 0.9382, 0.4246, 0.2632], ["O", 0.143, 0.1002, 0.7534], ["O", 0.0833, 0.1516, 0.4926], ["Y", 0.2067, 0.6289, 0.486], ["Er", 0.7528, 0.2058, 0.0576], ["Y", 0.2687, 0.1698, 0.4832], ["Y", 0.1144, 0.6622, 0.0675], ["Y", 0.4762, 0.1608, 0.2734], ["O", 0.4599, 0.758, 0.8635], ["O", 0.5759, 0.0307, 0.4008], ["O", 0.2547, 0.7866, 0.1403], ["Y", 0.8429, 0.8303, 0.8956], ["O", 0.0927, 0.395, 0.7369], ["Y", 0.0019, 0.0357, 0.6274], ["O", 0.9614, 0.9139, 0.7711], ["Y", 0.3125, 0.416, 0.0061], ["Y", 0.4139, 0.9074, 0.4531], ["O", 0.0133, 0.8273, 0.0105], ["Er", 0.3879, 0.888, 0.0025], ["Y", 0.0306, 0.5755, 0.7516], ["O", 0.4399, 0.3095, 0.6221], ["O", 0.0084, 0.749, 0.2996], ["Y", 0.1106, 0.9479, 0.8889], ["O", 0.6222, 0.2328, 0.8996], ["Y", 0.7419, 0.3943, 0.5049], ["Er", 0.22, 0.4015, 0.296], ["O", 0.7308, 0.8016, 0.3328], ["O", 0.1677, 0.6175, 0.8871], ["Y", 0.5642, 0.1643, 0.5567], ["Er", 0.6095, 0.8832, 0.2013], ["Er", 0.3276, 0.0755, 0.7799], ["O", 0.8183, 0.1014, 0.2056], ["Y", 0.7636, 0.1561, 0.7835], ["O", 0.8845, 0.501, 0.6107], ["Er", 0.1613, 0.8759, 0.2861], ["Er", 0.1675, 0.1673, 0.1067], ["O", 0.8905, 0.004, 0.4742], ["Er", 0.0345, 0.245, 0.8575], ["O", 0.2696, 0.8753, 0.8121], ["O", 0.0668, 0.5022, 0.4004], ["Er", 0.9297, 0.6529, 0.4682], ["O", 0.7773, 0.8408, 0.0921], ["O", 0.6877, 0.7634, 0.8148], ["O", 0.9567, 0.5621, 0.1143], ["O", 0.8842, 0.6296, 0.8522], ["Y", 0.9504, 0.136, 0.3444], ["Y", 0.7401, 0.6123, 0.7059], ["O", 0.3138, 0.0403, 0.3446], ["O", 0.6735, 0.0281, 0.657], ["O", 0.8039, 0.5495, 0.3522], ["O", 0.0307, 0.0962, 0.9884], ["O", 0.324, 0.5423, 0.369], ["Y", 0.5625, 0.6288, 0.9623], ["O", 0.8589, 0.3008, 0.912], ["O", 0.2341, 0.5272, 0.1453], ["Y", 0.6197, 0.6779, 0.4378], ["Er", 0.4522, 0.4334, 0.4687], ["O", 0.2504, 0.806, 0.4385], ["O", 0.3155, 0.5676, 0.627], ["O", 0.8885, 0.3076, 0.4177], ["O", 0.4738, 0.5104, 0.09], ["O", 0.7998, 0.3704, 0.1417], ["O", 0.7085, 0.5867, 0.0898], ["O", 0.6802, 0.2836, 0.6564], ["O", 0.2734, 0.0473, 0.985], ["O", 0.4017, 0.5027, 0.8449], ["Y", 0.5633, 0.8846, 0.748], ["O", 0.546, 0.8185, 0.5686], ["Er", 0.8364, 0.6963, 0.2005], ["Er", 0.4678, 0.1645, 0.9983], ["O", 0.4902, 0.7839, 0.3285], ["Er", 0.552, 0.3666, 0.7841], ["O", 0.6135, 0.5276, 0.5741], ["Er", 0.7283, 0.9204, 0.4935], ["O", 0.5453, 0.5412, 0.33], ["O", 0.4839, 0.0091, 0.8709], ["O", 0.3636, 0.2883, 0.3654], ["Y", 0.3992, 0.6457, 0.2176], ["O", 0.3409, 0.2596, 0.1248], ["O", 0.3931, 0.0594, 0.5958], ["Y", 0.0254, 0.3384, 0.5573], ["O", 0.7808, 0.7361, 0.5578], ["O", 0.6687, 0.503, 0.853], ["O", 0.5081, 0.7636, 0.0943], ["O", 0.3737, 0.2626, 0.8505], ["Y", 0.2858, 0.3928, 0.7087], ["O", 0.2139, 0.3525, 0.532], ["O", 0.1478, 0.3202, 0.9868], ["Er", 0.8297, 0.4838, 0.9787], ["O", 0.0653, 0.6794, 0.6034], ["O", 0.7959, 0.0368, 0.9406], ["Y", 0.6232, 0.4384, 0.1945], ["O", 0.5966, 0.2999, 0.4142], ["O", 0.5834, 0.2521, 0.1409], ["O", 0.0626, 0.0262, 0.2252], ["Y", 0.3136, 0.6815, 0.7825], ["O", 0.9278, 0.1967, 0.6871], ["O", 0.4915, 0.0182, 0.1292], ["Y", 0.9167, 0.9834, 0.1001], ["O", 0.0741, 0.2821, 0.2491]]}, "structure_after_r2scan": {"lattice_angstrom": [[11.721, -0.06, 0.301], [-0.06, 11.073, 0.118], [0.301, 0.118, 11.208]], "sites_fractional": [["Er", 0.9371, 0.4195, 0.252], ["O", 0.184, 0.1702, 0.7125], ["O", 0.0886, 0.159, 0.4818], ["Y", 0.1851, 0.615, 0.4925], ["Er", 0.7526, 0.2008, 0.0598], ["Y", 0.2669, 0.1802, 0.5126], ["Y", 0.1151, 0.6654, 0.0967], ["Y", 0.4622, 0.1568, 0.2734], ["O", 0.4543, 0.7674, 0.8857], ["O", 0.5847, 0.0184, 0.3984], ["O", 0.2633, 0.7926, 0.156], ["Y", 0.8396, 0.834, 0.896], ["O", 0.0626, 0.4154, 0.7432], ["Y", 0.0227, 0.0267, 0.6233], ["O", 0.9867, 0.8995, 0.7747], ["Y", 0.3315, 0.4145, 0.0099], ["Y", 0.3954, 0.8983, 0.4762], ["O", 0.9947, 0.8126, 0.0251], ["Er", 0.3993, 0.8885, 0.0269], ["Y", 0.0554, 0.6131, 0.7622], ["O", 0.4228, 0.3089, 0.6227], ["O", 0.0154, 0.7445, 0.2835], ["Y", 0.1269, 0.9025, 0.8956], ["O", 0.6327, 0.2385, 0.8958], ["Y", 0.7355, 0.3965, 0.488], ["Er", 0.211, 0.3964, 0.3066], ["O", 0.7346, 0.7945, 0.3342], ["O", 0.1727, 0.6939, 0.8987], ["Y", 0.5658, 0.1545, 0.5494], ["Er", 0.6129, 0.8861, 0.2163], ["Er", 0.3315, 0.0785, 0.7856], ["O", 0.8278, 0.1008, 0.2099], ["Y", 0.7647, 0.1598, 0.7767], ["O", 0.8647, 0.4972, 0.5856], ["Er", 0.1691, 0.8848, 0.2963], ["Er", 0.1735, 0.1639, 0.0854], ["O", 0.9182, 0.9858, 0.4734], ["Er", 0.0321, 0.244, 0.8495], ["O", 0.2646, 0.8943, 0.7549], ["O", 0.0564, 0.498, 0.3903], ["Er", 0.9145, 0.6558, 0.4542], ["O", 0.7709, 0.8493, 0.0941], ["O", 0.685, 0.7616, 0.8245], ["O", 0.9574, 0.5544, 0.1026], ["O", 0.8843, 0.6303, 0.8443], ["Y", 0.9671, 0.1368, 0.3388], ["Y", 0.7497, 0.6058, 0.7076], ["O", 0.3082, 0.0344, 0.3621], ["O", 0.6806, 0.0177, 0.6451], ["O", 0.8036, 0.5423, 0.3384], ["O", 0.0457, 0.0849, 0.9681], ["O", 0.3207, 0.5402, 0.3796], ["Y", 0.5722, 0.6362, 0.9655], ["O", 0.863, 0.2948, 0.9134], ["O", 0.2375, 0.5215, 0.1506], ["Y", 0.6035, 0.6824, 0.459], ["Er", 0.4469, 0.4248, 0.4643], ["O", 0.2377, 0.7993, 0.4488], ["O", 0.2362, 0.5763, 0.6697], ["O", 0.8864, 0.3002, 0.4145], ["O", 0.4801, 0.5072, 0.0962], ["O", 0.7988, 0.3656, 0.1406], ["O", 0.7157, 0.5889, 0.0855], ["O", 0.6747, 0.278, 0.6457], ["O", 0.269, 0.0231, 0.9774], ["O", 0.3984, 0.507, 0.835], ["Y", 0.5645, 0.8829, 0.7507], ["O", 0.4847, 0.7768, 0.6111], ["Er", 0.8369, 0.6967, 0.1864], ["Er", 0.4862, 0.1658, 0.9937], ["O", 0.4879, 0.7872, 0.3465], ["Er", 0.5463, 0.3737, 0.7699], ["O", 0.6033, 0.5183, 0.5874], ["Er", 0.7493, 0.9279, 0.4789], ["O", 0.5469, 0.5461, 0.3375], ["O", 0.4867, 0.0118, 0.8724], ["O", 0.355, 0.2891, 0.3678], ["Y", 0.4039, 0.6451, 0.2299], ["O", 0.3433, 0.2426, 0.1215], ["O", 0.4064, 0.0581, 0.601], ["Y", 0.0129, 0.3489, 0.56], ["O", 0.762, 0.7459, 0.5595], ["O", 0.669, 0.4967, 0.855], ["O", 0.5195, 0.7642, 0.1103], ["O", 0.3961, 0.2644, 0.8606], ["Y", 0.2607, 0.3813, 0.7309], ["O", 0.2028, 0.3733, 0.5323], ["O", 0.1745, 0.3187, 0.9466], ["Er", 0.831, 0.4809, 0.9713], ["O", 0.0317, 0.6841, 0.5871], ["O", 0.8036, 0.0376, 0.9338], ["Y", 0.6274, 0.4363, 0.1998], ["O", 0.5858, 0.2994, 0.4016], ["O", 0.5855, 0.2481, 0.1408], ["O", 0.0748, 0.027, 0.2109], ["Y", 0.3342, 0.7029, 0.7659], ["O", 0.9378, 0.1846, 0.6879], ["O", 0.494, 0.0149, 0.1335], ["Y", 0.9256, 0.985, 0.0956], ["O", 0.0766, 0.2849, 0.2268]]}, "run_times": ["r²SCAN and HSE06 on the channel's crystal in our DFT code (8 atoms): 40 s on 16 vCPUs (AMD EPYC).", "melt, quench and vibrations of the glass with PET-MAD, 6 runs (100 atoms): 2,174 to 2,250 s each on 4 vCPUs (AMD EPYC).", "r²SCAN relaxation of the glass in our DFT code, 6 runs (100 atoms): 109 to 441 s each on 16 vCPUs (AMD EPYC, Intel Xeon).", "levels of the glass in our DFT code, once with HSE06 and twice with dielectric-dependent PBE0, 6 runs (100 atoms): 219 to 550 s each on 16 vCPUs (AMD EPYC, Intel Xeon).", "melt and quench of the insulator on the channel with PET-MAD, 10 runs (219 atoms): 588 to 1,283 s each on 16 vCPUs (AMD EPYC, Intel Xeon).", "r²SCAN relaxation of the stack in our DFT code, 10 runs (219 atoms): 233 to 487 s each on 16 vCPUs (AMD EPYC, Intel Xeon)."]}